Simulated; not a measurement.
{"fragment": "AlH(N(CH3)2)2", "formula": "AlC4H13N2", "face": "CoAl(110)", "about": "Part of a network of reactions for the thermal atomic layer deposition of CoAl on itself. The slab was cut from the crystal at rev-vdW-DF2's lattice (a = 2.839 Å), and is 6.2 Å thick, with its lowest 50% of atoms held and Al and Co outermost. It's the face that NiAl and RhAl have lowest in rev-vdW-DF2, and its surface energy is 5% above that of CoAl's own lowest, (210), at the middle of the film's range of chemical potentials. In rev-vdW-DF2's tests of this slab with Cl, CO and an adatom, a finer k-mesh than the energies' moved an energy of adsorption by up to 0.02 eV (0.8%), a wider cell (where the site was the same) by 0.006 eV (0.3%), and more held layers by 0.04 eV (1.9%), where the percentages are of those energies' mean size. The clean slab has no moment in rev-vdW-DF2, but r²SCAN+rVV10 has a magnetic state that is 41 meV an atom lower, which isn't used.", "method": "Plane-wave PAW DFT. rev-vdW-DF2 made the structures and vibrations, from starts that learned potentials proposed, and r²SCAN+rVV10, optB88-vdW and RPBE are single points on those structures. optB88-vdW is close kin to rev-vdW-DF2, so their agreement shows little, and RPBE has no dispersion, so it binds large fragments too weakly. A star marks what is adsorbed. Each fragment is alone in its cell on a clean face, where a film that grows is crowded and rough. Energies are electronic, with no zero-point energy unless they say so. The slab is Al32Co32, with its lowest 32 atoms held, in a cell of 0.91 nm² by 25 Å, with a dipole correction. Its k-mesh is 2×2 shifted for structures and 3×3 shifted for energies, which are extrapolated from a Gaussian smearing of 0.2 eV. Each energy had a search for lower electronic states. rev-vdW-DF2's also tested for a magnet, and the other methods have spin only where it found one. Free molecules and solids were relaxed in rev-vdW-DF2 too, in cells and meshes of their own, and each method has one cutoff for them and the slab. Atoms count as bonded within 1.22 times the sum of their covalent radii plus 0.1 Å, and hollows of different stacking aren't told apart. Wavenumbers are with the slab held still, so by the reduced mass the stretch of a bond to one of its atoms is too low, by up to about half where that atom is much the lighter.", "search": "The learned potential PET-MAD relaxed 112 starts, which were made by docking it at random sites. It then tried 96 changes to the lowest. Another learned potential relaxed 144 more starts. DFT relaxed 5 of the proposed structures.", "known_errors": ["Against 9 binding energies of H, O and small molecules on Ru, Rh and Ir, derived from measurements, the mean absolute error was 0.33 eV (29% of the mean size) in rev-vdW-DF2, 0.49 (43%) in r²SCAN+rVV10, 0.33 (29%) in optB88-vdW and 0.29 (25%) in RPBE. In rev-vdW-DF2, all of them were too strong. RPBE's error is mostly that of NH₃ and two alkanes, which it binds too weakly or not at all. In rev-vdW-DF2, 7 differences between them of over 0.2 eV (0.61 on average) were 25% off, and 100% had the right sign. So rev-vdW-DF2 missed our pass mark (0.2 eV and 25%, with differences under 50% off and 85% right in sign). Trends between faces are barely tested. No measured case had a halogen, a precursor or a large ligand, or was on Mo or a compound.", "In all 26 whole reactions that were checked against tabulated enthalpies (of metal halides, carbonyls and RuO₄), all four methods put the way from the gaseous precursor to the film too far uphill, by a mean 1.6 to 1.9 eV a molecule (47% to 57% of the mean size). Their spread doesn't show this error, and how it's shared among the steps is unknown.", "A random 75 early fragments were searched again, about three times as hard and from another seed. In rev-vdW-DF2 that found a state over 0.1 eV lower (3% of a mean formation energy) in 6 of them, by at most 0.8 eV. The larger ones among them had had about 50 to 65 starts on PET-MAD, where later ones have 112."], "first_starts_that_became_something_else_on_PET-MAD": {"Al(N(CH3)2)2* + H*": 25, "Al(N(CH3)2)* + N(CH3)2* + H*": 3, "AlH(N(CH3)2)* + N(CH3)2*": 2}, "adsorption_energy_eV": {"reaction": "AlH(N(CH3)2)2(g) → AlH(N(CH3)2)2*", "rev-vdW-DF2": -3.3, "r²SCAN+rVV10": -3.61, "optB88-vdW": -3.28, "RPBE": -1.81, "range": "1.80 eV, 60% of their mean size (0.33 eV without RPBE)", "signs": "agree"}, "formation_energy_eV": {"reaction": "Al(solid) + 4 CH4(g) + 2 NH3(g) → AlH(N(CH3)2)2* + 4.5 H2(g)", "rev-vdW-DF2": 0.35, "r²SCAN+rVV10": 0.62, "optB88-vdW": 0.1, "RPBE": 2.74, "range": "2.64 eV, 277% of their mean size (0.52 eV without RPBE)", "signs": "agree"}, "desorption": {"about": "Whole, by detailed balance with an ideal gas, assuming that every collision sticks with no barrier, on 15 sites a nm². It may react sooner. The adsorbate's atoms vibrate harmonically on a rigid slab, with imaginary modes and those under 50 cm⁻¹ raised to that, which understates the entropy of what is loosely bound.", "°C": [200, 300, 400], "rev-vdW-DF2_zero_point_change_on_adsorbing_eV": 0.05, "free_energy_of_adsorption_at_10_Pa_eV": {"rev-vdW-DF2": [-1.78, -1.48, -1.18], "r²SCAN+rVV10": [-2.09, -1.79, -1.48], "optB88-vdW": [-1.76, -1.45, -1.15], "RPBE": [-0.3, 0.01, 0.31]}, "log10_rate_constant_per_s": {"rev-vdW-DF2": [-15.1, -9.2, -5.0], "r²SCAN+rVV10": [-18.4, -11.9, -7.3], "optB88-vdW": [-14.9, -8.9, -4.8], "RPBE": [0.7, 3.9, 6.1], "range": [19.1, 15.8, 13.4], "range_without_RPBE": [3.5, 3.0, 2.5]}}, "in_rev-vdW-DF2": {"bonded": "Al to 2 Al and 2 Co; N to 1 Al (×2); H to 1 Co", "bonds_to_the_slab_Å": {"Al1–Co(s)": [2.38, 2.42], "Al1–Al(s)": [2.63, 2.63], "N6–Al(s)": [2.26], "N15–Al(s)": [2.26], "H20–Co(s)": [1.54]}, "own_bonds_Å": {"Al1–N6": 1.9, "C2–N6": 1.47, "N6–C7": 1.47, "Al1–N15": 1.9, "C11–N15": 1.47, "N15–C16": 1.47, "Al1–H20": 1.9}, "bader_charge_e": -0.02, "bader_charges_e": {"Al1": 2.13, "C2": 0.31, "N6": -1.46, "C7": 0.31, "C11": 0.3, "N15": -1.46, "C16": 0.31}, "work_function_eV": {"clean": 5.0, "with_it": 3.78}, "d_band_centre_of_the_bonded_atoms_when_clean_eV": -0.72, "largest_move_of_a_slab_atom_Å": 0.27, "wavenumbers_cm-1": "81 85 91 110 116 142 165 191 193 223 241 244 254 262 305 328 376 391 401 462 516 599 825 910 911 1025 1026 1075 1076 1104 1106 1128 1129 1211 1215 1380 1381 1405 1408 1417 1418 1432 1433 1435 1436 1448 1450 1750 2878 2880 2881 2884 2928 2930 2933 2934 2976 2976 2992 2994", "structure_Å": "Al1 0.00 0.00 1.78; C2 -1.14 2.34 3.15; H3 -0.96 2.18 4.23; H4 -2.00 3.02 3.03; H5 -0.26 2.83 2.72; N6 -1.41 1.06 2.47; C7 -2.56 0.41 3.12; H8 -2.74 -0.59 2.68; H9 -2.37 0.28 4.21; H10 -3.47 1.01 3.00; C11 1.23 -2.28 3.12; H12 1.05 -2.14 4.21; H13 2.11 -2.94 3.00; H14 0.36 -2.78 2.68; N15 1.47 -0.98 2.47; C16 2.58 -0.30 3.15; H17 3.51 -0.88 3.04; H18 2.75 0.70 2.72; H19 2.37 -0.18 4.23; H20 1.07 1.51 1.37; Al(s) -1.70 1.29 0.24; Al(s) 1.78 -1.18 0.24; Co(s) -0.76 -1.08 -0.20; Co(s) 0.87 1.23 -0.12"}, "doubts": ["Some of these results are doubtful; see the notes after them."], "notes_on_the_results": {"doubts": ["In DFT 1 of its 5 starts didn't stay whole, and the lowest of those became Al(N(CH3)2)2* + H*, so this minimum may be a high and short-lived one, whose energy is no guide to how strongly the face binds it."]}, "run_times": ["a search for a fragment's poses with the learned potential PET-MAD (84 atoms): 912 s on 16 vCPUs (AMD EPYC).", "relaxations with a learned potential, and not DFT (84 atoms): 38 s on one shared H100.", "rev-vdW-DF2 relaxation of a slab, 6 runs (64 to 84 atoms): 17 to 396 s each on 16 vCPUs (AMD EPYC).", "rev-vdW-DF2 single point on a slab, with a search for lower electronic states, 3 runs (64 to 84 atoms): 11 to 391 s each on 16 vCPUs (AMD EPYC).", "r²SCAN+rVV10 single point on a slab, with a search for lower electronic states, 2 runs (64 to 84 atoms): 66 to 80 s each on 16 vCPUs (AMD EPYC).", "optB88-vdW single point on a slab, with a search for lower electronic states, 2 runs (64 to 84 atoms): 23 to 48 s each on 16 vCPUs (AMD EPYC).", "RPBE single point on a slab, with a search for lower electronic states, 2 runs (64 to 84 atoms): 18 to 23 s each on 16 vCPUs (AMD EPYC).", "rev-vdW-DF2 force constants of an adsorbate by finite differences in the DFT code, 4 runs (84 atoms): 418 to 451 s each on 16 vCPUs (AMD EPYC)."]}